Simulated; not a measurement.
{"formula": "Ag2PdBr4", "space_group": "Cmce", "property": "orbital make-up of the electronic states", "method": {"name": "r²SCAN+rVV10, with Löwdin's projections of the states", "program": "our DFT code", "known_error": "In our tests on 61 crystals, our DFT code and VASP agreed within 0.05 eV on a centre and 1 point on a share nine times in ten, but another choice of orbitals often changes a share by 10 to 60% of itself, and typically moves a centre by 0.1 eV, or by 0.3 for an early metal's d and 0.7 for a metal's p."}, "notes": ["Our DFT code projects the states on free atoms' orbitals, made orthogonal by Löwdin's method, and our own script averages over energy, so counts and shares are approximate.", "A shell's centre is the mean energy of the middle 80% of its filled states, over all its element's atoms, and its marks are the means around their 10% and 90% points. Its count includes its share of the bonds, so a formally empty shell has one too.", "Energies are from the valence-band top, and states are counted down to −12 eV, or −17 for Br 4p. A shell may have gaps between its marks, so its centre is a mean and needn't be a level. Weight in a distant band can pull a mark far out, and the centre too.", "The shares of the highest filled and the lowest empty state are means over any states that are degenerate with them. Those within 0.3 eV can differ, since a flatter band nearby can outweigh that state.", "The rest of the states lies in shells that aren't named, such as most elements' outer s, or in no orbital, as between the atoms. Most metals' empty p shells aren't projected on, so their neighbours' counts and shares take in part of that weight.", "These states are calculated without spin–orbit coupling, which would split Br 4p.", "The remaining notes are on the crystal's structure and ground state.", "r²SCAN+rVV10 puts Cu's and Ag's filled d levels too high, so such a compound's gap is typically 1 to 2 eV too narrow, and can close."], "values": {"filled_shells": {"Ag 4d": {"electrons_per_atom": 9.9, "centre_eV": -2.81, "lower_mark_eV": -4.3, "upper_mark_eV": -1.5}, "Pd 4d": {"electrons_per_atom": 8.9, "centre_eV": -2.48, "lower_mark_eV": -5.1, "upper_mark_eV": -1.0}, "Br 4p": {"electrons_per_atom": 5.4, "centre_eV": -3.35, "lower_mark_eV": -5.2, "upper_mark_eV": -1.0}}, "shares_within_0.3_eV_of_the_valence_band_top_percent": {"Br 4p": 58, "Ag 4d": 37, "Pd 4d": 4, "the rest": 1}, "shares_within_0.3_eV_of_the_conduction_band_bottom_percent": {"Br 4p": 53, "Pd 4d": 41, "Ag 4d": 1, "the rest": 5}, "shares_of_the_highest_filled_state_percent": {"Br 4p": 60, "Ag 4d": 37, "Pd 4d": 3, "the rest": 1}, "shares_of_the_lowest_empty_state_percent": {"Br 4p": 51, "Pd 4d": 43, "Ag 4d": 1, "the rest": 6}}, "structure": {"cell": {"a": 10.715, "b": 8.251, "c": 8.186}, "sites": [["Ag", "8e", 0.25, 0.232, 0.25], ["Pd", "4a", 0, 0, 0], ["Br", "8d", 0.2298, 0, 0], ["Br", "8f", 0, 0.2013, 0.7783]], "relaxed_in": "r²SCAN+rVV10", "starting_structure": "a calculated one from the Open Quantum Materials Database"}, "ground_state": {"method": "r²SCAN+rVV10", "program": "our DFT code", "energy_above_hull_meV_per_atom": 15, "magnetic_order": "none"}, "run_times": {"this_property": ["Our DFT code, r²SCAN+rVV10 single point with density of states (14 atoms, 100 k-points, 567-point k-mesh for the density of states): 35 s on 16 vCPUs (Intel Xeon)."]}}